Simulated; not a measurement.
{"formula": "GeSe", "space_group": "Imm2", "property": "Bader charges", "method": {"name": "r²SCAN+rVV10, with Bader's analysis of the density", "program": "our DFT code", "known_error": "In our tests on over 100 crystals, our DFT code's and VASP's mean charges of an element differed by 0.01 e in the median, and by about 0.3 e at most, in perchlorates, where our DFT code's match a calculation with all the electrons."}, "notes": ["Sites are numbered by element in the order of the structure's list, and are given only where an element's atoms differ by 0.05 e or more.", "A Bader charge is not an oxidation state: in a salt it's usually smaller, and in an alloy it also counts how the atoms share the space.", "Our own script averages the atoms' charges, and gives any maximum of the density on a bond between two like atoms of a non-metal or metalloid to those atoms."], "caution": "The crystal's structure or ground state is in some doubt; see the notes after the results.", "values": {"mean_charges_e": {"Ge": 0.7, "Se": -0.7}, "charges_of_unlike_sites_e": {"Ge1": 0.65, "Ge2": 0.72}, "mean_basin_volumes_Å3": {"Ge": 22.4, "Se": 28.3}}, "structure": {"cell": {"a": 3.716, "b": 14.071, "c": 5.819}, "sites": [["Ge", "2a", 0, 0, 0], ["Ge", "4d", 0, 0.1738, 0.4941], ["Se", "2b", 0, 0.5, 0.7948], ["Se", "4d", 0, 0.2023, 0.0591]], "relaxed_in": "r²SCAN+rVV10", "starting_structure": "a calculated one from the Alexandria database"}, "ground_state": {"method": "r²SCAN+rVV10", "program": "our DFT code", "energy_above_hull_meV_per_atom": 105, "magnetic_order": "none"}, "notes_on_the_results": {"notes": ["The remaining notes are on the crystal's structure and ground state.", "The crystal lies 105 meV per atom above another structure of this formula, one from Alexandria in space group R-3m, whose strongest bonds, judged by their lengths, form layers.", "Another structure of this formula, a measured one (COD 1528768) in space group Pnma, whose strongest bonds, judged by their lengths, form layers, lies 76 meV per atom below the crystal.", "At its size, the gap in r²SCAN+rVV10 is typically 20 to 40% too narrow, by our tests, and can be under half the real one."]}, "run_times": {"this_property": ["Our DFT code, r²SCAN+rVV10 single point with Bader charges (6 atoms, 320 k-points): 24 s on 4 vCPUs (Intel Xeon)."]}}